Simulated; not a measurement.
{"formula": "CuFeS2", "space_group": "I-42d", "property": "the electronic and static permittivities, Born charges and optical vibrations at Γ", "method": {"name": "the dielectric response, starting from the crystal as relaxed in r²SCANh", "program": "our DFT code", "run_in": "PBEsol+U", "as_run": ["Perturbation theory here doesn't take r²SCANh with spin, so the crystal was relaxed again in PBEsol+U, with a U of 3.5 eV on Fe. Its cell is then 2.6% smaller, and its gap on the k-mesh is 0.71 eV."], "in_general": "Perturbation theory gives the electronic permittivity and Born charges, without dispersion corrections. Where it can't take the ground state's functional, the crystal is relaxed in another. Harmonic vibrations give the ions' part. Against measurements, r²SCAN's electronic permittivity was typically 5% off (HSE06's 2%), at worst 31% high or 66% low, and the top frequency 3%. Across 120 crystals, r²SCAN's static permittivity was typically 4% off below 20, and 21% above. Our DFT code gives the electrons' response and force constants. A repeat uses VASP. Our own scripts take slopes where VASP gives only forces or Berry phases, impose symmetry and sum rules, find the modes, and apply Gonze and Lee's formulas.", "caveats": ["In our tests on other crystals, without a U, PBEsol's electronic permittivity was typically 10% above measurement, and more at narrow gaps."]}, "notes": ["Our DFT code calculated the response to a field and the vibrations at Γ by perturbation theory in PBEsol+U, for the relaxed crystal, in its magnetic order."], "values": {"electronic_permittivity": 18.46, "static_permittivity": 21.1, "refractive_index": 4.297, "birefringence": 0.059, "lowest_optical_vibration_at_Γ_in_cm⁻¹": 80, "highest_vibration_at_Γ_without_the_longitudinal_shift_in_cm⁻¹": 352, "highest_vibration_at_Γ_with_the_longitudinal_shift_in_cm⁻¹": 372}, "structure": {"cell": {"a": 5.286, "c": 10.448}, "sites": [["Cu", "4a", 0, 0, 0], ["Fe", "4b", 0, 0, 0.5], ["S", "8d", 0.2549, 0.25, 0.125]], "relaxed_in": "r²SCANh", "starting_structure": "a measured one from the Crystallography Open Database"}, "notes_on_the_results": {"notes": ["Perturbation theory here doesn't take r²SCANh with spin, so the crystal was relaxed again in PBEsol+U, with a U of 3.5 eV on Fe. Its cell is then 2.6% smaller, and its gap on the k-mesh is 0.71 eV. In our tests on other crystals, without a U, PBEsol's electronic permittivity was typically 10% above measurement, and more at narrow gaps.", "Electronic permittivity ε∞, with the ions held: 18.63 in the plane of a and b and 18.12 along c, with a mean of 18.46. Well below the gap and above the vibrations, the mean gives a refractive index of 4.297, and the birefringence is 0.059, with the lower index for a field along c.", "Born charges in e, as means over directions: Cu +0.55, Fe +2.86, S −1.70 (principal values −3.02, −1.62 and −0.47).", "Static permittivity, with the ions free and the cell held: 21.3 in the plane of a and b and 20.8 along c, with a mean of 21.1. Of the 2.68 that the ions add to the mean, 0.83 comes from the vibration at 326 cm⁻¹ (kinetic energy 65% S and 32% Fe), 0.67 from that at 352 cm⁻¹ (73% S and 26% Fe) and 0.59 from that at 346 cm⁻¹ (69% S and 31% Fe). The lowest vibration that adds 0.1 or more is at 281 cm⁻¹ (72% S and 23% Cu), and adds 0.17. The polar vibrations' mean frequency, weighted by what each adds and taken over inverse squares, is 292 cm⁻¹. That leaves out those under 100 cm⁻¹, which together add only 0.08.", "Optical vibrations at Γ, without the longitudinal shift, in cm⁻¹: 80* (×2), 93*, 98, 100* (×2), 187* (×2), 196, 281*, 285* (×2), 299, 302, 326* (×2), 327, 342, 346* (×2), 352*. Those marked * are infrared-active. The lowest one's kinetic energy is 70% Cu and 21% S, and the highest one's 73% S and 26% Fe. With the field that a long polar wave brings, the highest frequency in any direction is 372 cm⁻¹."]}, "run_times": {"this_calculation": ["Our DFT code, PBEsol+U single point, 3 runs (8 atoms, spin-polarised): from 14 s (75 k-points) to 45 s (256 k-points) on 4 vCPUs (Intel Xeon), summing to 96 s.", "Our DFT code, PBEsol+U relaxation (8 atoms, 147 k-points, spin-polarised, 6 steps): 1.9 min on 4 vCPUs (Intel Xeon).", "Our DFT code, PBEsol+U single point with band energies (8 atoms, 245 k-points, bands at 128 k-points, spin-polarised): 12 s on 16 vCPUs (AMD EPYC).", "Our DFT code, PBEsol+U single point with band energies, 2 runs (8 atoms, 245 k-points, spin-polarised): 43 s (bands at 15 k-points) and 52 s (bands at 28 k-points) on 4 vCPUs (Intel Xeon).", "Our DFT code, PBEsol+U DFPT Γ-point phonons, permittivity and Born charges with their ground state (8 atoms, 245 k-points, 384-point k-mesh for the field's response in a reduced basis, spin-polarised): 12 min on 16 vCPUs (Intel Xeon).", "Together these used 3.7 vCPU-hours."]}}